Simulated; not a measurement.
{"formula": "K2Ca(CO3)2", "space_group": "R-3m", "property": "the elastic constants, and the bulk, shear and Young's moduli", "method": {"name": "small strains, starting from the crystal as relaxed in BEEF-vdW", "program": "VASP 6.6.1", "run_in": "BEEF-vdW", "as_run": ["VASP strained the relaxed crystal, in BEEF-vdW."], "by_quantity": ["bulk modulus: BEEF-vdW, Hill's mean"], "in_general": "The cell is strained slightly along each independent direction, its atoms are relaxed, and the elastic constants are read from the stresses, in the ground state's own method and magnetic order. The moduli are Hill's means for a dense polycrystal at 0 K. They say how a perfect crystal gives at first, and nothing of when it yields or breaks. Our DFT code, VASP or ABINIT gives the forces and stresses, and our own scripts fit the constants to them. Outside our DFT code they also relax the atoms, and they correct VASP's stress for its cutoff."}, "notes": ["VASP strained the relaxed crystal, in BEEF-vdW."], "caution": "Some of these results are doubtful; see the notes after them.", "values": {"bulk_modulus_in_GPa": 43, "shear_modulus_in_GPa": 22, "Young's_modulus_in_GPa": 56}, "structure": {"cell": {"a": 5.473, "c": 18.662}, "sites": [["K", "6c", 0, 0, 0.2105], ["Ca", "3a", 0, 0, 0], ["C", "6c", 0, 0, 0.4102], ["O", "18h", 0.1369, 0.8631, 0.5892]], "relaxed_in": "BEEF-vdW", "starting_structure": "a measured one from the Crystallography Open Database"}, "notes_on_the_results": {"notes": ["Elastic constants in GPa (atoms relaxed under strains of about 1%, x along a and y in the plane of a and b): C₁₁ = 110, C₁₂ = 33.4, C₁₃ = 23.8, C₃₃ = 46.8, C₄₄ = 12.7, C₁₄ = −5.7.", "A polycrystal, by Hill's mean: bulk modulus 43.5 GPa, shear modulus 21.6 GPa, Young's modulus 55.6 GPa, Poisson's ratio 0.29. The crystal is so anisotropic that the mean is only a rough guide, since Reuss's and Voigt's bounds put the shear modulus between 18.1 and 25.1 GPa."]}, "run_times": {"this_calculation": ["The learned potential PET-OMat, finite-difference Hessian to precondition DFT's relaxation, 5 runs (11 atoms): 10 to 13 s each on 4 vCPUs (AMD EPYC), summing to 60 s.", "VASP, BEEF-vdW relaxation in a fixed cell for the elastic constants, 5 runs (11 atoms, 128 k-points): from 1.7 min (2 steps) to 4.6 min (4 steps) on 16 vCPUs, summing to 18 min.", "Together these used 5.0 vCPU-hours."]}}